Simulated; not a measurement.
{"formula": "Li2PbSiSe2S2", "space_group": "C2", "property": "spin–orbit splittings at the band edges", "method": {"name": "r²SCAN with spin–orbit coupling", "program": "dft", "known_error": "In our tests on 11 semiconductors with no atom heavier than tellurium, r²SCAN's split-off energies were typically 5% under the measured ones (in Carrier and Wei, arXiv:cond-mat/0403409), while its gaps are usually too narrow, and its spin splittings have had only one test against measurement (Sakano et al., arXiv:1205.3005)."}, "notes": ["The bands, and so the gap, were made self-consistent with spin–orbit coupling, with no atom moved.", "Coordinates of k are in the reciprocal axes of the conventional cell.", "The remaining notes are on the crystal's structure and ground state.", "The gap in r²SCAN is typically 20 to 30% too narrow, by our tests.", "With spin–orbit coupling a gap in r²SCAN is usually too narrow, so it needn't be nearer the real one than the gap without."], "values": {"r²SCAN_gap_without_the_coupling_eV": 2.26, "r²SCAN_gap_with_the_coupling_eV": 1.45, "valence_top_at": "near k = (1.03, 0, −0.44)", "conduction_bottom_at": "near k = (0.64, 0, −0.73)", "valence_spin_splitting_meV": 22, "valence_spin_splitting_coefficient_α_eV_Å": 0.14, "conduction_spin_splitting_meV": 810}, "structure": {"cell": {"a": 10.319, "b": 6.629, "c": 6.603, "beta": 128.38}, "sites": [["Li", "4c", 0.2506, 0, 0.2668], ["Pb", "2a", 0, 0.474, 0], ["Si", "2b", 0, 0.0209, 0.5], ["Se", "4c", 0.16, 0.8164, 0.8514], ["S", "4c", 0.1504, 0.2028, 0.4545]], "relaxed_in": "r²SCAN", "starting_structure": "a calculated one from the Open Quantum Materials Database"}, "ground_state": {"method": "r²SCAN", "program": "dft", "energy_above_hull_meV_per_atom": 21, "magnetic_order": "none"}, "notes_on_the_results": {"notes": ["Without the coupling, neither edge is a threefold level that lies clear of the other bands, so no split-off energy is given.", "Spins at the valence edge: the band's two branches lie 22 meV apart. The edge lies 0.091 Å⁻¹ from the zone-boundary point k = (1, 0, −0.5), where time reversal makes them meet, and 4.3 meV higher than the band there. Near that point they part by 2αk, with a linear coefficient α of 0.14 eV Å roughly across [0 0 1] and next to nothing along it. The spins turn the opposite way to k as k goes round the point, in Dresselhaus's pattern. Their component along any one axis makes up at most 56% of their squared length, with each direction of k weighted by its splitting squared. Rashba's pattern makes up 15% of the spins' squared length, with the same weights.", "Spins at the conduction edge: the band's two branches lie 809 meV apart, with their spins along [1 0 −3]. The edge is a valley away from the k-points at which time reversal makes them meet, so it has no linear coefficient."]}, "run_times": {"this_property": ["r²SCAN+SOC single point with band energies (8 atoms, 60 k-points, with a search for the band edges over many further k-points): 33 s on 16 vCPUs (Intel Xeon)."]}}